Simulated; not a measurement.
{"formula": "Dy5Tl3", "space_group": "P6_3/mcm", "property": "surface energy and work function", "of": {"face": "(0 0 0 1)", "terminations": ["Dy3Tl3, with 2 Dy at 1.66 Å beneath it as cut", "2 Dy, with Dy3Tl3 at 1.66 Å beneath it as cut"]}, "method": {"name": "r²SCAN on a slab", "program": "our DFT code", "known_error": "In our r²SCAN tests, work functions were 0.2 eV too low on average and up to 0.7 (37 faces of 16 crystals), and five elements' mean surface energies within 21% of measurement; compounds' are untested."}, "notes": ["The surface stress is rough: in our test on one face of a metal, it went from 0.8 to 1.9 N/m with the mesh and the thickness.", "The cut breaks 20.1 Dy–Dy (3.32 to 3.94 Å), 17.3 Dy–Tl (3.19 to 3.64 Å) and 4.3 Tl–Tl (3.75 Å) bonds per nm², for the two new faces together.", "The slab's two sides differ, so its energy and stress are their means, and any pair of numbers is in the order of the terminations.", "The slab is bare and stoichiometric. A learned potential (PET-OMat) chose its cut and starting positions, from which r²SCAN relaxed it, with its middle held. A reconstruction may have been missed, and no other thickness was tried.", "The values leave out spin–orbit coupling.", "The remaining notes are on the crystal's structure and ground state.", "Dy is calculated as trivalent, with its 4f electrons held in the core, so their moment and levels are left out. Its PAW file is pslibrary's, regenerated with an added f projector that was set by agreement with VASP.", "The ground state's values with spin–orbit coupling are our DFT code's without it, plus the changes that VASP finds in r²SCAN, since our DFT code can't add it with our PAW files that hold 4f electrons in the core."], "structure": {"cell": {"a": 8.959, "c": 6.639}, "sites": [["Dy", "4d", "1/3", "2/3", 0], ["Dy", "6g", 0.2367, 0, 0.25], ["Tl", "6g", 0.5976, 0, 0.25]], "relaxed_in": "r²SCAN", "starting_structure": "a calculated one from the Materials Project", "slab": {"atoms": 32, "thickness_A": 13.3, "surface_cell": {"a": 8.96, "b": 8.96, "gamma": 120.0}}}, "values": {"mean_surface_energy_J_per_m2": 0.99, "work_function_eV": [3.76, 2.5], "mean_tensile_surface_stress_averaged_over_directions_N_per_m": 0.4, "outer_atoms_move_out_from_slab_middle_A": [{"Dy": -0.33, "Tl": -0.19}, {"Dy": -0.01}]}, "ground_state": {"method": "r²SCAN", "program": "our DFT code", "energy_above_hull_meV_per_atom": 15, "magnetic_order_without_4f_moments": "none"}, "notes_on_the_results": {"notes": ["Another cut of this face gives 1.02 J/m².", "The remaining notes are on the crystal's structure and ground state.", "Its lanthanide's own metal may have a lower magnetic order or stacking than we have counted, which could raise the energy above the hull slightly.", "In r²SCAN the crystal came out without moments, but a metal with much Dy can have a lower state with weak 5d moments, as the element has. The crystal's height above the hull, if any, would then be slightly too high."]}, "run_times": {"this_property": ["The learned potential PET-OMat, first guess at the structure, which DFT may not use (16 atoms): 9 s on 4 vCPUs (AMD EPYC).", "The learned potential PET-OMat, screening and relaxations of candidate slabs, 4 runs: from 1.7 min (at most 170 atoms, 1 face) to 8.4 min (at most 112 atoms, 12 faces) on 16 vCPUs (AMD EPYC), summing to 14 min.", "Our DFT code, r²SCAN relaxation in a fixed cell, 5 runs (cell with vacuum): from 37 s (32 atoms, 25 k-points, 5 steps) to 2.1 min (32 atoms, 30 k-points, 6 steps) on 16 vCPUs, summing to 6.6 min.", "Our DFT code, r²SCAN single point, 8 runs: from 17 s (16 atoms, 490 k-points) to 2.8 min (48 atoms, 35 k-points, cell with vacuum) on 16 vCPUs (AMD EPYC), summing to 9.1 min.", "Together these used 8.0 vCPU-hours.", "These runs were for 5 cuts of its faces together."]}}